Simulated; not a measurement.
{"formula": "LuCuS2", "space_group": "Pnma", "property": "spin–orbit splittings at the band edges", "method": {"name": "r²SCAN with spin–orbit coupling", "program": "dft", "known_error": "In our tests on 11 semiconductors with no atom heavier than tellurium, r²SCAN's split-off energies were typically 5% under the measured ones (in Carrier and Wei, arXiv:cond-mat/0403409), while its gaps are usually too narrow, and its spin splittings have had only one test against measurement (Sakano et al., arXiv:1205.3005)."}, "notes": ["The bands, and so the gap, were made self-consistent with spin–orbit coupling, with no atom moved.", "The crystal has an inversion, which with time reversal keeps every level twofold, so no band's spins are split.", "Coordinates of k are in the reciprocal axes of the conventional cell.", "The remaining notes are on the crystal's structure and ground state.", "r²SCAN puts Cu's and Ag's filled d levels too high, so such a compound's gap is typically 0.6 to 1.1 eV too narrow, and can close."], "structure": {"cell": {"a": 13.126, "b": 3.876, "c": 6.192}, "sites": [["Lu", "4c", 0.1342, 0.25, -0.001], ["Cu", "4c", 0.4539, 0.25, 0.117], ["S", "4c", 0.2937, 0.25, 0.2626], ["S", "4c", 0.4599, 0.25, 0.7407]], "relaxed_in": "r²SCAN", "starting_structure": "a measured one from the Crystallography Open Database"}, "values": {"r²SCAN_gap_without_the_coupling_eV": 1.93, "r²SCAN_gap_with_the_coupling_eV": 1.92, "valence_top_at": "Γ", "conduction_bottom_at": "near k = (0, 0, 0.29)", "valence_spin_splitting_meV": 0, "valence_spin_splitting_coefficient_α_eV_Å": 0, "conduction_spin_splitting_meV": 0, "conduction_spin_splitting_coefficient_α_eV_Å": 0}, "ground_state": {"method": "r²SCAN", "program": "dft", "energy_above_hull_meV_per_atom": 0, "magnetic_order": "none"}, "notes_on_the_results": {"notes": ["Without the coupling, neither edge is a threefold level that lies clear of the other bands, so no split-off energy is given."]}, "run_times": {"this_property": ["r²SCAN+SOC single point with band energies (16 atoms, 30 k-points, with a search for the band edges over many further k-points): 25 s on 16 vCPUs (AMD EPYC)."]}}